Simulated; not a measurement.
{"formula": "RbNaThBr6", "space_group": "P-31c", "property": "effective masses", "method": {"name": "r²SCAN+rVV10 without spin–orbit coupling or phonons, as the bare bands' conductivity masses, averaged over each edge's carriers at 300 K", "program": "The DFT code and BoltzTraP2 26.3.1"}, "notes": ["A carrier's mass is the harmonic mean over directions.", "The distance to the next band is the least at one k-point, among the states within 0.1 eV of the edge.", "A density-of-states mass gives the effective density of states at 300 K, and can lie under the conductivity mass where a band isn't parabolic.", "Values are capped at 50 mₑ. A heavier mass is only rough, and the interpolation's noise can make it far too light.", "In reality an actinide's 5f bands are much changed by spin–orbit coupling and by correlation, which are left out, so the figures for any edge that is made of them are only a rough guide.", "Coordinates of k are in the reciprocal axes of the conventional cell.", "The remaining notes are on the crystal's structure and ground state.", "The gap of a halide in r²SCAN+rVV10 is typically 25 to 35% too narrow, by our tests.", "With spin–orbit coupling a gap in r²SCAN+rVV10 is usually too narrow, so it needn't be nearer the real one than the gap without."], "caution": "Some of these results are doubtful; see the notes after them.", "values": {"electron_mass_mₑ": "over 50", "electron_masses_by_direction_mₑ": {"in the ab plane": "over 50", "along c": "over 50"}, "electron_density_of_states_mass_mₑ": 35, "effective_density_of_conduction_states_at_300_K_per_cm3": 5.2e+21, "conduction_bottom_at": "M", "distance_to_the_next_conduction_band_eV": 0.0, "hole_mass_mₑ": 13, "hole_masses_by_direction_mₑ": {"in the ab plane": 18, "along c": 8.1}, "hole_density_of_states_mass_mₑ": 21, "effective_density_of_valence_states_at_300_K_per_cm3": 2.4e+21, "valence_top_at": "near k = (0.2, 0.2, 0.33)", "distance_to_the_next_valence_band_eV": 0.0}, "structure": {"cell": {"a": 7.519, "c": 14.099}, "sites": [["Rb", "2b", 0, 0, 0], ["Na", "2c", "1/3", "2/3", 0.25], ["Th", "2d", "2/3", "1/3", 0.25], ["Br", "12i", 0.0092, 0.3774, 0.6327]], "relaxed_in": "r²SCAN+rVV10", "starting_structure": "a calculated one from the Alexandria database"}, "ground_state": {"method": "r²SCAN+rVV10", "program": "dft", "energy_above_hull_meV_per_atom": 39, "magnetic_order": "none"}, "notes_on_the_results": {"notes": ["The conduction band comes within 0.02 eV of its bottom at a point near k = (0.2, 0.2, 0.33) too.", "Electrons, whose edge lies at M: 790 mₑ in the ab plane and 1500 along c, with a harmonic mean of 930. Their band comes within 0.02 eV of that edge at a point near k = (0.2, 0.2, 0.33), where the gap counts as direct. Their density-of-states mass, with all bands and valleys, is 34.9 mₑ. Two bands meet at the edge, to within 5 meV.", "HSE06 puts the conduction bottom near k = (0.67, −0.33, 0.33), so the electrons' masses may differ from these.", "With spin–orbit coupling the conduction bottom is at Γ, so the electrons' masses may differ from these.", "With spin–orbit coupling the valence top is at Γ, so the holes' masses may differ from these."], "on_the_method": {"known_error": "We have no test on bands as narrow as its electrons' and holes', whose masses depend strongly on the functional, and whose real carriers often hop as small polarons."}}, "run_times": {"this_property": ["r²SCAN+rVV10 single point with band energies, 5 runs (18 atoms, 18 k-points): from 9 s (bands at 100 k-points) to 60 s (bands at 320 k-points) on 16 vCPUs, summing to 2.7 min.", "r²SCAN+rVV10 single point with band energies, 2 runs (18 atoms, 18 k-points): 18 s (bands at 2 k-points) and 19 s (bands at 3 k-points) on 4 vCPUs (Intel Xeon).", "BoltzTraP2, band interpolation and Boltzmann transport (18 atoms, 30 bands, 309 irreducible k-points): 12 s on 4 vCPUs (AMD EPYC).", "Together these used 47 vCPU-minutes."]}}